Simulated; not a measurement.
{"formula": "Ca6O5F", "space_group": "C2/m", "property": "optical response and colour of a metal", "method": {"name": "r²SCAN", "program": "dft", "known_error": "In our tests on 21 metals, its reflectance near 633 nm missed the measured one by 4 percentage points in the median, but by 19 to 28 in copper, TiN and AuAl₂, and in an earlier test by 38 in VN."}, "notes": ["The spectrum is that of independent particles, without local fields or spin–orbit coupling. The free electrons' damping isn't calculated, but taken as 0.1 eV. The transitions between bands are smeared by 0.1 eV, and their lifetimes, which would smooth peaks and dips, are left out.", "A reflectance is a flat surface's at normal incidence, and the colour is that of its mirror reflection in daylight. They and ε are means over polarisations. The film is free-standing and has that mean ε, and the sunlight is AM1.5G. The sphere is far smaller than the wavelength, and a value for a range is a mean over photon energy. The dip is the lowest clear local minimum from 390 to 750 nm, and its place is only rough.", "The lowest plasmon is taken as the first energy at which ε₁ rises through zero with an ε₂ under 2, or under 5 if that zero is sharp. The strongest peak of energy loss can lie far higher."], "structure": {"cell": {"a": 5.886, "b": 10.188, "c": 5.882, "beta": 109.52}, "sites": [["Ca", "4i", 0.2409, 0, 0.7588], ["Ca", "8j", 0.2419, 0.1727, 0.2445], ["O", "2a", 0, 0, 0], ["O", "4g", 0, 0.3353, 0], ["O", "4h", 0, 0.167, 0.5], ["F", "2d", 0, 0.5, 0.5]], "relaxed_in": "r²SCAN", "starting_structure": "a calculated one from the Alexandria database"}, "values": {"unscreened_plasma_energy_of_free_electrons_eV": 3.21, "least_unscreened_plasma_energy_over_polarisations_eV": 3.13, "polarisation_of_plasmon_and_onset": "none, as they are those of the mean ε", "lowest_plasmon_eV": 1.83, "interband_onset_eV": null, "width_of_clear_window_above_plasmon_eV": 3.73, "reflectance_percent": {"450 nm": 3, "550 nm": 0, "633 nm": 5, "650 nm": 10}, "permittivity_at_633_nm": {"ε1": 0.42, "ε2": 0.29}, "dip_in_reflectance": {"wavelength_nm": 560, "reflectance_percent": 0}, "interband_ε2": {"0.5 eV": 1.1, "0.75 eV": 0.45, "1 eV": 0.3, "1.25 eV": 0.2, "1.5 eV": 0.12, "2 eV": 0.15, "3 eV": 0.07, "5 eV": 0.06}, "colour_CIELAB": {"L*": 11, "a*": 31, "b*": -12, "C*": 33}, "sunlight_absorbed_by_an_opaque_piece_percent": 54, "daylight_through_a_10_nm_film_percent": 97, "width_of_hyperbolic_range_eV": 0.0, "absorption_of_a_small_sphere_in_water_um2_per_um3": {"400 to 700 nm": 2.2, "700 to 1350 nm": 43}, "mean_interband_ε2_from_800_to_2500_nm": 0.36}, "ground_state": {"method": "r²SCAN", "program": "dft", "energy_above_hull_meV_per_atom": 113, "magnetic_order": "none"}, "notes_on_the_results": {"notes": ["The free electrons' plasma energy is 3.21 eV (3.3 at 35° from a, 3.2 along b and 3.1 at 15° from c). With the transitions between bands, the lowest plasmon lies at 1.83 eV, where the mean ε₁ rises through zero and ε₂, with the free electrons' part, is 0.30.", "The mean ε₂ of the transitions between bands is already over 1 at 0.3 eV, the lowest energy that is looked at, so no onset is given. But it falls under 1 higher up. Counting only energies below 5 eV, it stays there longest from 0.53 eV, and that stretch ends at 5.56 eV. It stays under 1 from the plasmon up to 5.56 eV, which is a clear window of 3.73 eV.", "At 633 nm, depending on the polarisation, the reflectance runs from 4 to 6%, a contrast of 2 points.", "Between 0.5 and 5 eV, a small sphere of it in water absorbs with its most prominent peak at 1.29 eV, where its cross-section for each volume is 210 μm² per μm³ and ε is −3.5 + 0.60i. The sphere's plasmon needs ε₁ near −3.5 and a small ε₂.", "The remaining notes are on the crystal's structure and ground state.", "The ground state's Fermi level lies about 0.8 eV above a gap of about 4.4 eV, with 1 electron between them for every 12 atoms."]}, "run_times": {"this_property": ["r²SCAN single point with independent-particle optics (12 atoms, 360 k-points, 180-point k-mesh for the optics, 132 bands, k·p interpolation between the k-points): 43 s on 16 vCPUs (AMD EPYC)."]}}